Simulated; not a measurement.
{"formula": "BaCaSi", "space_group": "P-62m", "property": "Bader charges", "method": {"name": "r²SCAN, with Bader's analysis of the density", "program": "our DFT code", "known_error": "In our tests on over 100 crystals, our DFT code's and VASP's mean charges of an element differed by 0.01 e in the median, and by about 0.3 e at most, in perchlorates, where our DFT code's match a calculation with all the electrons."}, "notes": ["Sites are numbered by element in the order of the structure's list, and are given only where an element's atoms differ by 0.05 e or more.", "A Bader charge is not an oxidation state: in a salt it's usually smaller, and in an alloy it also counts how the atoms share the space.", "Our own script averages the atoms' charges, and gives any maximum of the density on a bond between two like atoms of a non-metal or metalloid to those atoms.", "Electrons between the atoms, as in an electride, count as an atom's unless the density has a maximum there."], "caution": "The crystal's structure or ground state is in some doubt; see the notes after the results.", "structure": {"cell": {"a": 8.241, "c": 5.078}, "sites": [["Ba", "3f", 0.417, 0, 0], ["Ca", "3g", 0.74, 0, 0.5], ["Si", "1a", 0, 0, 0], ["Si", "2d", "1/3", "2/3", 0.5]], "relaxed_in": "r²SCAN", "starting_structure": "a calculated one from the Open Quantum Materials Database"}, "values": {"mean_charges_e": {"Ba": 1.12, "Ca": 1.29, "Si": -2.41}, "charges_of_unlike_sites_e": {"Si1": -2.53, "Si2": -2.34}, "mean_basin_volumes_Å3": {"Ba": 31.3, "Ca": 17.7, "Si": 50.6}}, "ground_state": {"method": "r²SCAN", "program": "our DFT code", "energy_above_hull_meV_per_atom": 58, "magnetic_order": "none"}, "notes_on_the_results": {"notes": ["The remaining notes are on the crystal's structure and ground state.", "The crystal lies 58 meV per atom above another structure of this formula, one from the Materials Project in space group Pnma.", "The ground state's bands, in r²SCAN, touch or overlap only slightly, and that functional can close a real gap."]}, "run_times": {"this_property": ["Our DFT code, r²SCAN single point with Bader charges (9 atoms, 200 k-points): 9 s on 4 vCPUs (AMD EPYC)."]}}